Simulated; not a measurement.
{"formula": "SrGa2S4", "space_group": "Fddd", "property": "the electronic and static permittivities, Born charges and optical vibrations at Γ", "method": {"name": "the dielectric response, starting from the crystal as relaxed in HSE06+D3", "program": "our DFT code", "run_in": "HSE06+D3", "by_quantity": ["birefringence: HSE06+D3, of the electrons alone, at long wavelengths; in size", "refractive index: HSE06+D3, of the electrons alone, at long wavelengths"], "in_general": "Perturbation theory gives the electronic permittivity and, except in most magnets, the Born charges. Where it can't take the ground state's functional, another stands in. Harmonic vibrations give the ions' part. Against measurements, r²SCAN's electronic permittivity was typically 5% off (HSE06's 2%), at worst 31% high or 66% low, and the top frequency 3%. Across 120 crystals, r²SCAN's static permittivity was typically 4% off below 20, and 21% above. Our DFT code gives the electrons' response and force constants. A repeat uses VASP. Our own scripts take slopes where runs give only forces or Berry phases, impose symmetry and sum rules, find the modes, and apply Gonze and Lee's formulas.", "caveats": ["Our DFT code calculated the response to a field and the vibrations at Γ by perturbation theory in HSE06+D3, for the relaxed crystal. The force constants come from a coarser k-mesh than usual, and are corrected by the change that r²SCAN shows between the two. The field's k-mesh was a little too coarse. So the response is corrected by two thirds of the change that r²SCAN shows from that mesh to a converged one, since HSE06's electronic permittivity changed by about that share in our tests.", "Those differ slightly, which adds to the error of any difference between the runs, and can by itself fail a check."]}, "values": {"electronic_permittivity": 4.85, "static_permittivity": 8.3, "refractive_index": 2.203, "birefringence": 0.205, "lowest_optical_vibration_at_Γ_in_cm⁻¹": 60, "highest_vibration_at_Γ_without_the_longitudinal_shift_in_cm⁻¹": 427, "highest_vibration_at_Γ_with_the_longitudinal_shift_in_cm⁻¹": 427}, "structure": {"origin_choice": 2, "cell": {"a": 12.101, "b": 20.28, "c": 20.533}, "sites": [["Sr", "8a", 0.125, 0.125, 0.125], ["Sr", "8b", 0.125, 0.125, 0.625], ["Sr", "16g", 0.125, 0.125, 0.3731], ["Ga", "32h", 0.0853, 0.3042, 0.2498], ["Ga", "32h", 0.1239, 0.262, 0.7506], ["S", "32h", 0.0011, -0.0001, 0.9163], ["S", "32h", 0.0013, 0.2504, 0.6666], ["S", "32h", 0.0032, 0.344, 0.4989], ["S", "32h", 0.0147, 0.0796, 0.7511]], "relaxed_in": "HSE06+D3", "starting_structure": "a calculated one from the Materials Project"}, "notes_on_the_results": {"notes": ["Our DFT code calculated the response to a field and the vibrations at Γ by perturbation theory in HSE06+D3, for the relaxed crystal. The force constants come from a coarser k-mesh than usual, and are corrected by the change that r²SCAN shows between the two. The field's k-mesh was a little too coarse. So the response is corrected by two thirds of the change that r²SCAN shows from that mesh to a converged one, since HSE06's electronic permittivity changed by about that share in our tests. Uncorrected, its mean is 4.77.", "Electronic permittivity ε∞, with the ions held: 5.30 along a, 4.87 along b and 4.40 along c, with a mean of 4.85. Well below the gap and above the vibrations, the mean gives a refractive index of 2.203, and the birefringence is 0.205.", "Born charges in e, as means over directions, with their range over an element's sites: Sr +2.52 to +2.53, Ga +2.54 to +2.62, S −1.97 to −1.88.", "Static permittivity, with the ions free and the cell held: 8.95 along a, 8.79 along b and 7.23 along c, with a mean of 8.32. Of the 3.47 that the ions add to the mean, 0.48 comes from the vibration at 210 cm⁻¹ (kinetic energy 78% S and 18% Sr) and 0.43 from that at 226 cm⁻¹ (78% S, 12% Ga and 10% Sr). The lowest vibration that adds 0.1 or more is at 96 cm⁻¹ (43% Sr, 31% Ga and 26% S), and adds 0.11. The polar vibrations' mean frequency, weighted by what each adds and taken over inverse squares, is 191 cm⁻¹. That leaves out those under 94 cm⁻¹, which together add only 0.04.", "Optical vibrations at Γ, without the longitudinal shift, run from 60 to 427 cm⁻¹, and number 165. The lowest one's kinetic energy is 58% Ga and 37% S, and the highest one's 70% S and 30% Ga. With the field that a long polar wave brings, the polar vibrations reach 425 cm⁻¹ at most, so the highest frequency is still the 427 of one that isn't polar."]}, "run_times": {"this_calculation": ["Our DFT code, HSE06+D3 DFPT Γ-point phonons with their ground state (56 atoms, 4 k-points): 21 min on 32 vCPUs (AMD EPYC).", "Our DFT code, r²SCAN DFPT Γ-point phonons with their ground state, 2 runs (56 atoms): 2.5 min (4 k-points) and 4.4 min (2×2×2 k-mesh) on 16 vCPUs.", "Our DFT code, HSE06 single point (56 atoms, 3 k-points): 45 s on 16 vCPUs (AMD EPYC).", "Our DFT code, HSE06 DFPT permittivity and Born charges with their ground state (56 atoms, 3 k-points): 20 min on 32 vCPUs (Intel Xeon).", "Our DFT code, r²SCAN DFPT permittivity and Born charges with their ground state (56 atoms, 3 k-points): 4.0 min on 16 vCPUs (AMD EPYC).", "Our DFT code, r²SCAN DFPT permittivity and Born charges with their ground state (56 atoms, 2×2×2 k-mesh, 2×2×2 k-mesh for the density and further k-points of its own for the field's response): 91 s on 16 vCPUs (AMD EPYC).", "Together these used 25 vCPU-hours."]}}